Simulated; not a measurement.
{"formula": "Yb2Ti2O7", "space_group": "Fd-3m", "property": "the elastic constants, and the bulk, shear and Young's moduli", "method": {"name": "small strains, starting from the crystal as relaxed in r²SCAN", "program": "VASP 6.6.1", "run_in": "r²SCAN", "as_run": ["VASP strained the relaxed crystal, in r²SCAN."], "in_general": "The cell is strained slightly along each independent direction, its atoms are relaxed, and the elastic constants are read from the stresses, in the ground state's own method and magnetic order. The moduli are Hill's means for a dense polycrystal at 0 K. They say how a perfect crystal gives at first, and nothing of when it yields or breaks. Our DFT code, VASP or ABINIT gives the forces and stresses, and our own scripts fit the constants to them. Outside our DFT code they also relax the atoms, and they correct VASP's stress for its cutoff."}, "notes": ["VASP strained the relaxed crystal, in r²SCAN."], "values": {"bulk_modulus_in_GPa": 210, "shear_modulus_in_GPa": 110, "Young's_modulus_in_GPa": 281}, "structure": {"origin_choice": 2, "cell": {"a": 10.021}, "sites": [["Yb", "16c", 0, 0, 0], ["Ti", "16d", 0.5, 0.5, 0.5], ["O", "8a", 0.125, 0.125, 0.125], ["O", "48f", 0.4187, 0.125, 0.125]], "relaxed_in": "r²SCAN", "starting_structure": "a measured one from the Crystallography Open Database"}, "notes_on_the_results": {"notes": ["Elastic constants in GPa (atoms relaxed under strains of about 1%): C₁₁ = 373, C₁₂ = 129, C₄₄ = 103.", "A polycrystal, by Hill's mean: bulk modulus 210 GPa, shear modulus 110 GPa, Young's modulus 281 GPa, Poisson's ratio 0.28."]}, "run_times": {"this_calculation": ["The learned potential PET-OMat, finite-difference Hessian to precondition DFT's relaxation, 3 runs (22 atoms): 10 to 11 s each on 4 vCPUs (AMD EPYC), summing to 31 s.", "VASP, r²SCAN relaxation in a fixed cell for the elastic constants, 2 runs (22 atoms, 6×6×6 k-mesh, spin-polarised): 85 min (3 steps) and 2.7 h (4 steps) on 32 vCPUs (Intel Xeon).", "VASP, r²SCAN relaxation in a fixed cell for the elastic constants (22 atoms, 6×6×6 k-mesh, spin-polarised, 1 step): 2.1 h on 16 vCPUs (AMD EPYC).", "Together these used 165 vCPU-hours."]}}